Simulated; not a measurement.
{"formula": "WCo6Al5", "space_group": "Cmmm", "property": "magnetic ground state among collinear orders", "method": {"name": "r²SCAN", "program": "dft", "known_error": "On metals of V to Ni other than oxides and halides in our tests, it told rightly whether a magnet has a net moment or is an antiferromagnet in 82 of 96, made strong magnets' net moments 14% too large on average, and gave moments to 13 of 22 that have no magnetic order. Its competing phases and elements may have used any of our builds. Put on one zero, their energies agreed within 0.13 meV per atom in nine of ten, but about one magnetic run in fifty ended in another state."}, "notes": ["The moments are spins alone, and a site's is that within a sphere whose radius is about 0.4 of its atom's shortest bond.", "A label such as Co1 counts that element's sites, in the structure's order.", "The values with spin–orbit coupling rest on a further run, with no atom moved and the spins started along c. All the others leave it out.", "r²SCAN puts the magnetic metals Cr, Fe and Co too low in energy beside many of their compounds, so one that has been made can seem unstable, most of all where that element is among its competing phases.", "Plain r²SCAN's moments in the antiferromagnetic metals that we tested were about right where the measured ones are large, but 1 to 2 μB too high where those are about 2 μB or less. Plain r²SCAN also gives moments, small or large, to many metals that have no magnetic order."], "caution": "Some of these results are doubtful; see the notes after them.", "structure": {"cell": {"a": 4.093, "b": 12.268, "c": 5.687}, "sites": [["W", "2a", 0, 0, 0], ["Co", "4l", 0, 0.5, 0.244], ["Co", "8n", 0, 0.1658, 0.2489], ["Al", "2d", 0, 0, 0.5], ["Al", "4i", 0, 0.3306, 0], ["Al", "4j", 0, 0.3334, 0.5]], "relaxed_in": "r²SCAN", "starting_structure": "a calculated one from the Alexandria database"}, "values": {"magnetic_order": "antiferromagnetic", "kind_of_order_is_decided_in_this_method": false, "net_moment_μB_per_formula_unit": 0.0, "site_moments_μB": {"Co1": [1.05, -1.05], "Co2": [0.87, -0.87], "Al3": [0.04, -0.04]}, "with_spin_orbit": {"sizes_of_spin_moments_μB": {"Co": {"from": 0.86, "to": 1.03}}}, "without_it_on_the_same_k_points": {"sizes_of_spin_moments_μB": {"Co": {"from": 0.86, "to": 1.04}}}, "list_of_orders": [{"order": "parallel spins", "energy_meV_per_magnetic_atom": 0}, {"order": "the ground state's order (spins opposed in all of the Co1–Co1 pairs at 2.82 Å, half of the Co2–Co2 pairs at 2.86 Å, none of the Co1–Co2 pairs at 2.87 Å, none of the Co2–Co2 pairs at 2.90 Å, all of the Co1–Co2 pairs at 4.03 Å and none at 4.07 Å)", "energy_meV_per_magnetic_atom": 0.3}, {"order": "spins opposed in none of the Co1–Co1 pairs at 2.82 Å, none of the Co2–Co2 pairs at 2.86 Å, half of the Co1–Co2 pairs at 2.87 Å, half of the Co2–Co2 pairs at 2.90 Å, half of the Co1–Co2 pairs at 4.03 Å and 2/3 at 4.07 Å", "energy_meV_per_magnetic_atom": 28}]}, "ground_state": {"method": "r²SCAN", "program": "dft", "energy_above_hull_meV_per_atom": 25}, "notes_on_the_results": {"notes": ["By their coarse meshes of k-points, the list's energies can be several meV off.", "The magnetic order is undecided, since the lowest states are too close to rank with confidence. One of them has a net moment of 3.5 μB per formula unit, and the values are for another. Spins are opposed in all of the Co1–Co1 pairs at 2.78 Å and in all of the Co2–Co2 pairs at 2.83 Å. The spins form (001) layers 2.9 Å apart, two up and two down.", "This is the lowest state found from 26 collinear starts. The list's distances and energies, per Co, are from rougher runs with fewer k-points, on the structure relaxed from parallel spins. With the two compared states relaxed and with the full k-points, this state lies 2.3 meV per Co below parallel spins. The list leaves out further states, from +30 up."]}}